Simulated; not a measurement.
{"material": "amorphous SiO₂/largely crystalline HfO₂ with an oxide layer of Ge, at 10.9×10¹⁴ cations/cm²", "family": "thinner and thicker dipole layers between amorphous silica and largely crystalline hafnia", "design": {"dopant": "Ge", "codopant": null, "share": 50, "cations": 12}, "added_cations_1e14_per_cm2": {"Ge": 10.88}, "method": "Learned potentials made this structure. NEP89 quenched the two films, and PET-MAD relaxed them, and then, with every mass set to 25 u, melted the middle of the stack at 5000 K, held it at 3200 K for 4.5 ps, cooled it to 1400 K in 9 ps and then to 100 K, and relaxed it. r²SCAN at 500 eV (PAW, Γ point, dipole correction) then relaxed it for up to 12 steps, towards 0.12 eV/Å. Atoms tagged 0 stayed where the potentials put them, and those tagged 2 moved as one body. The undoped stacks' and crystalline oxides' values were calculated beforehand in the DFT code, with the same PAW files. A threshold shift is the vacuum step of a blank, which is the same stack with a layer of HfO₂, less this stack's. The blank's layer has as many cations as this one. What HSE06 adds to the blank is taken from a blank with eight. No cell was tested for whether bonds still join the silica to the hafnia.", "check_against_measurements": "At this dose the method failed its check. With La, Al and Y, mean shifts from the blank were 0.37 V off, where predicting no shift gives 0.29, though the three came out in the measured order. From the stack with no layer, which wasn't the check's zero, they were 0.20 V off. The measured values were interpolated or scaled from other doses, and the other elements and quantities are unchecked at this one. No measured shift was compared for Ge.", "limits": "There is no silicon channel, gate metal or fixed charge, and the layer was put at the interface by hand. The potentials have no explicit long-range electrostatics. PET-MAD's energies favour large dipoles more than r²SCAN's do, so it probably exaggerates differences between layers. The slab's free faces can set its gap. The melt's height is fixed by an assumed volume for each oxide, which the added thickness mostly repeats.", "note": "This is one small glass. Its step scatters from glass to glass by 0.6 to 1.2 V, depending on the layer, so only the mean of many is a prediction. A state's shares are as the DFT code divides it among the atoms, and another division would give other shares.", "zero_of_the_shifts": "The blank only adds HfO₂ to HfO₂, which should shift nothing, yet its vacuum step lies 0.41 ± 0.05 V from that of the stack with no layer, for an unknown cause. So the zero of these shifts is unsure by about that much, and those from the blank were mostly more negative than the measured ones. This layer's mean shift is negative from the blank and positive from the stack with no layer, so the calculation doesn't show which way it moves a threshold.", "threshold_shift_of_all_cells_V": {"mean": -0.323, "standard_error": 0.074, "cells": 127, "mean_from_the_stack_with_no_layer": 0.088}, "r2SCAN": {"vacuum_step_hafnia_less_silica_eV": -1.284, "slab_gap_eV": 3.703, "highest_filled_state_shares": {"O": 0.96, "Si": 0.0, "Hf": 0.04, "Ge": 0.0}, "lowest_empty_state_shares": {"O": 0.57, "Si": 0.02, "Hf": 0.14, "Ge": 0.26}, "threshold_shift_V": -0.654, "largest_force_left_eV_per_angstrom": 0.086, "dopants": {"Ge": {"effective_coordination_number": 4.02, "oxygen_bond_angstrom": 1.753, "share_of_its_oxygens_on_Si": 0.35, "share_of_its_oxygens_on_Hf": 0.5}}, "Si_O_Si_bridges": 40, "oxygens_on_one_Si": 16, "O_O_bonds": 0}, "structure_from_the_learned_potentials": {"cell_angstrom": [10.5, 10.5, 30.0], "elements": "O O Si O O O O Si O O O Si O O O Si O Si Si O O O O O O O Si O Si Si O O O Si O O Si O Si O Si O O O O Si O O Si O Si O O O O Si O O Si O O Si Si O O Si Si O Si Si O O O Hf O Hf O Hf Hf Hf Hf Hf O O O O O Hf O O O O O O O Hf O Hf O Hf O Hf O O Hf O Hf O Hf O O O Hf O O O O Hf O O O O O Hf O Hf Hf O O O Hf O Hf O O O O Hf O Hf O O O O Ge O Ge O O O O O Ge O Ge O Ge O O O O Ge O O Ge O Ge O O O O O O Ge Ge Ge Ge O O O", "tags": "011101100111100111110100110110010101000001100110000011000111101100001101111222121222221211121211222122211122121111222122121211211211111122222121111111111111111111111111111111111111", "positions_angstrom": [[8.967, 6.445, 8.088], [5.683, 7.509, 11.997], [1.672, 3.812, 12.089], [4.986, 6.952, 9.498], [9.405, 0.626, 7.974], [8.668, 4.352, 16.961], [9.142, 4.813, 10.17], [9.169, 3.607, 6.219], [5.308, 5.463, 5.26], [4.402, 1.215, 15.326], [9.687, 0.532, 12.823], [8.307, 0.208, 12.086], [2.032, 6.052, 14.804], [7.286, 8.563, 7.851], [1.901, 3.538, 7.5], [1.871, 10.398, 10.612], [8.503, 0.359, 10.478], [2.043, 4.354, 8.944], [9.645, 10.441, 9.399], [2.701, 9.494, 9.54], [4.008, 9.13, 7.34], [3.634, 4.721, 9.077], [6.119, 5.39, 7.692], [0.86, 5.498, 8.761], [7.094, 1.114, 12.684], [5.225, 10.099, 11.208], [3.455, 10.267, 8.336], [8.428, 5.926, 12.366], [4.084, 10.219, 14.793], [6.698, 5.622, 6.141], [3.082, 10.198, 5.178], [0.56, 0.52, 9.922], [2.336, 0.606, 7.512], [6.349, 2.492, 12.3], [7.866, 4.524, 5.794], [1.244, 2.376, 12.738], [9.377, 0.523, 6.347], [7.292, 7.122, 5.785], [1.704, 3.716, 5.898], [3.676, 7.601, 5.045], [1.979, 0.696, 5.917], [2.996, 1.034, 10.975], [7.725, 9.236, 12.436], [3.804, 6.419, 7.224], [4.608, 0.813, 8.858], [5.164, 2.641, 15.164], [6.494, 5.306, 10.711], [8.884, 2.026, 5.894], [8.414, 7.812, 8.762], [9.402, 3.874, 7.804], [4.685, 5.792, 8.416], [0.396, 0.261, 5.769], [1.659, 3.746, 10.451], [3.115, 4.52, 12.539], [2.661, 4.949, 5.335], [9.754, 5.168, 8.709], [0.123, 4.007, 5.536], [0.651, 4.798, 12.944], [7.953, 4.847, 11.256], [6.536, 2.548, 16.019], [7.575, 7.538, 10.115], [7.172, 8.71, 6.217], [0.64, 5.148, 14.541], [5.451, 2.918, 13.585], [8.358, 9.813, 5.848], [4.127, 9.036, 5.724], [3.829, 6.07, 5.642], [2.122, 2.226, 5.341], [6.172, 6.891, 10.587], [4.579, 0.927, 10.528], [5.762, 9.239, 5.551], [9.626, 8.823, 9.145], [9.387, 8.056, 19.618], [2.17, 8.669, 20.529], [0.402, 4.208, 21.286], [3.973, 9.311, 23.421], [0.471, 5.43, 24.9], [2.22, 1.475, 24.524], [5.504, 7.219, 21.054], [7.468, 4.067, 23.431], [7.384, 4.977, 18.6], [2.221, 6.727, 24.529], [9.211, 5.478, 22.949], [7.473, 7.875, 24.955], [9.208, 0.227, 22.937], [0.47, 7.873, 24.951], [3.581, 6.804, 20.725], [0.47, 4.064, 23.426], [7.313, 9.31, 21.297], [9.229, 2.939, 14.278], [0.144, 9.107, 17.041], [5.723, 8.197, 23.14], [5.448, 1.859, 20.66], [2.22, 5.476, 22.945], [0.391, 9.349, 21.352], [0.185, 0.766, 17.1], [7.468, 2.622, 24.953], [7.47, 9.313, 23.421], [9.217, 2.951, 23.137], [9.425, 3.107, 20.33], [9.22, 8.197, 23.137], [0.469, 9.312, 23.422], [7.465, 0.18, 24.895], [7.749, 2.934, 18.917], [9.154, 9.984, 20.626], [5.545, 4.501, 19.179], [9.216, 1.476, 24.523], [5.719, 2.95, 23.139], [4.422, 8.677, 17.849], [5.722, 5.479, 22.947], [1.99, 0.173, 20.065], [0.433, 6.639, 17.315], [9.278, 6.179, 20.932], [3.412, 2.649, 18.98], [3.972, 0.177, 24.894], [2.222, 2.948, 23.134], [0.471, 2.62, 24.946], [0.302, 4.46, 17.659], [5.718, 0.228, 22.935], [3.971, 7.872, 24.951], [9.436, 5.167, 19.203], [2.221, 8.198, 23.137], [8.07, 4.298, 21.178], [5.722, 6.726, 24.533], [3.446, 9.286, 16.008], [2.136, 5.312, 20.695], [5.718, 1.473, 24.524], [8.788, 1.39, 20.794], [3.797, 4.123, 21.278], [0.462, 0.18, 24.894], [5.684, 10.447, 20.486], [4.366, 10.494, 18.753], [1.822, 7.854, 16.347], [4.72, 6.131, 14.399], [7.264, 6.456, 20.31], [4.126, 9.218, 21.305], [7.467, 5.43, 24.911], [9.219, 6.728, 24.533], [3.967, 2.62, 24.953], [3.971, 4.064, 23.428], [2.218, 0.225, 22.941], [9.858, 6.09, 14.77], [3.97, 5.43, 24.903], [2.451, 8.398, 18.516], [2.897, 0.998, 18.866], [8.719, 1.589, 16.641], [5.976, 9.16, 12.497], [2.989, 10.272, 13.61], [0.526, 0.979, 15.191], [9.412, 0.176, 18.659], [1.135, 8.482, 14.607], [0.008, 2.646, 18.49], [4.577, 5.537, 16.06], [3.613, 6.747, 16.908], [6.979, 7.397, 16.281], [2.09, 0.935, 17.359], [8.266, 5.919, 14.073], [1.254, 9.442, 11.759], [7.484, 7.393, 14.639], [0.83, 6.862, 20.827], [2.931, 7.477, 12.583], [10.446, 1.764, 13.787], [8.234, 7.106, 17.469], [6.02, 8.735, 16.654], [9.773, 7.84, 17.94], [5.555, 8.258, 19.412], [8.14, 3.246, 15.658], [1.832, 4.877, 18.831], [7.612, 3.411, 11.887], [6.153, 5.867, 16.882], [7.345, 4.601, 14.693], [6.908, 0.177, 18.903], [5.385, 9.514, 14.097], [2.021, 8.879, 13.188], [8.007, 1.312, 18.258], [4.672, 3.259, 20.026], [3.262, 6.014, 13.444], [0.772, 4.075, 15.74], [5.365, 2.248, 11.028], [4.247, 3.834, 15.867]]}, "structure_after_r2SCAN": {"cell_angstrom": [10.5, 10.5, 30.0], "elements": "O O Si O O O O Si O O O Si O O O Si O Si Si O O O O O O O Si O Si Si O O O Si O O Si O Si O Si O O O O Si O O Si O Si O O O O Si O O Si O O Si Si O O Si Si O Si Si O O O Hf O Hf O Hf Hf Hf Hf Hf O O O O O Hf O O O O O O O Hf O Hf O Hf O Hf O O Hf O Hf O Hf O O O Hf O O O O Hf O O O O O Hf O Hf Hf O O O Hf O Hf O O O O Hf O Hf O O O O Ge O Ge O O O O O Ge O Ge O Ge O O O O Ge O O Ge O Ge O O O O O O Ge Ge Ge Ge O O O", "tags": "011101100111100111110100110110010101000001100110000011000111101100001101111222121222221211121211222122211122121111222122121211211211111122222121111111111111111111111111111111111111", "positions_angstrom": [[8.967, 6.445, 8.088], [5.8, 7.453, 12.015], [1.868, 3.723, 12.042], [5.015, 6.904, 9.536], [9.405, 0.626, 7.974], [9.039, 4.202, 16.921], [9.188, 4.772, 10.159], [9.169, 3.607, 6.219], [5.308, 5.463, 5.26], [4.681, 1.085, 15.334], [9.86, 0.452, 12.79], [8.464, 0.161, 12.077], [2.338, 5.907, 14.772], [7.286, 8.563, 7.851], [1.901, 3.538, 7.5], [1.946, 10.326, 10.636], [8.583, 0.386, 10.472], [2.049, 4.355, 8.929], [9.697, 10.43, 9.385], [2.739, 9.445, 9.526], [4.008, 9.13, 7.34], [3.638, 4.721, 9.064], [6.119, 5.39, 7.692], [0.86, 5.498, 8.761], [7.244, 1.037, 12.702], [5.356, 10.024, 11.165], [3.455, 10.267, 8.336], [8.59, 5.832, 12.364], [4.367, 10.098, 14.784], [6.698, 5.622, 6.141], [3.082, 10.198, 5.178], [0.623, 0.434, 9.953], [2.336, 0.606, 7.512], [6.484, 2.402, 12.299], [7.866, 4.524, 5.794], [1.468, 2.281, 12.689], [9.377, 0.523, 6.347], [7.292, 7.122, 5.785], [1.704, 3.716, 5.898], [3.676, 7.601, 5.045], [1.979, 0.696, 5.917], [3.091, 0.94, 11.003], [7.904, 9.172, 12.367], [3.804, 6.419, 7.224], [4.608, 0.813, 8.858], [5.462, 2.496, 15.18], [6.568, 5.254, 10.756], [8.884, 2.026, 5.894], [8.414, 7.812, 8.762], [9.402, 3.874, 7.804], [4.685, 5.792, 8.416], [0.396, 0.261, 5.769], [1.723, 3.692, 10.416], [3.332, 4.408, 12.447], [2.661, 4.949, 5.335], [9.754, 5.168, 8.709], [0.123, 4.007, 5.536], [0.887, 4.71, 12.921], [8.034, 4.786, 11.27], [6.872, 2.353, 15.962], [7.602, 7.504, 10.112], [7.172, 8.71, 6.217], [0.93, 5.026, 14.52], [5.631, 2.839, 13.6], [8.358, 9.813, 5.848], [4.127, 9.036, 5.724], [3.829, 6.07, 5.642], [2.122, 2.226, 5.341], [6.224, 6.827, 10.596], [4.666, 0.857, 10.528], [5.762, 9.239, 5.551], [9.636, 8.814, 9.134], [9.87, 7.87, 19.586], [2.662, 8.472, 20.487], [0.886, 4.034, 21.216], [4.492, 9.125, 23.35], [0.99, 5.244, 24.83], [2.739, 1.288, 24.454], [5.993, 7.048, 20.985], [7.987, 3.881, 23.36], [7.818, 4.821, 18.547], [2.74, 6.54, 24.458], [9.73, 5.291, 22.879], [7.992, 7.688, 24.885], [9.728, 0.04, 22.867], [0.99, 7.686, 24.881], [4.076, 6.61, 20.655], [0.99, 3.878, 23.356], [7.812, 9.129, 21.218], [9.53, 2.831, 14.237], [0.585, 8.955, 17.026], [6.243, 8.01, 23.07], [5.896, 1.672, 20.606], [2.739, 5.29, 22.875], [0.889, 9.153, 21.296], [0.582, 0.616, 17.033], [7.987, 2.436, 24.883], [7.989, 9.127, 23.351], [9.736, 2.764, 23.067], [9.859, 2.926, 20.313], [9.739, 8.01, 23.067], [0.989, 9.126, 23.352], [7.984, -0.006, 24.825], [8.202, 2.778, 18.908], [9.658, 9.793, 20.579], [5.989, 4.291, 19.069], [9.735, 1.29, 24.453], [6.238, 2.764, 23.069], [4.846, 8.49, 17.802], [6.241, 5.292, 22.877], [2.472, -0.033, 20.017], [0.824, 6.459, 17.287], [9.788, 6.002, 20.882], [3.839, 2.455, 18.93], [4.491, -0.009, 24.824], [2.741, 2.761, 23.064], [0.99, 2.434, 24.876], [0.718, 4.281, 17.625], [6.237, 0.041, 22.865], [4.49, 7.685, 24.881], [9.872, 4.96, 19.169], [2.74, 8.011, 23.066], [8.529, 4.112, 21.172], [6.241, 6.54, 24.463], [3.791, 9.128, 15.99], [2.628, 5.116, 20.614], [6.238, 1.286, 24.454], [9.215, 1.186, 20.711], [4.293, 3.937, 21.202], [0.982, -0.007, 24.823], [6.168, 10.268, 20.409], [4.798, 10.306, 18.684], [2.223, 7.672, 16.309], [5.027, 5.929, 14.301], [7.744, 6.264, 20.245], [4.645, 9.02, 21.24], [7.986, 5.244, 24.841], [9.738, 6.541, 24.463], [4.486, 2.433, 24.883], [4.49, 3.877, 23.358], [2.737, 0.038, 22.871], [10.147, 5.958, 14.762], [4.49, 5.243, 24.832], [2.89, 8.185, 18.492], [3.331, 0.806, 18.792], [9.099, 1.465, 16.599], [6.158, 9.104, 12.446], [3.273, 10.135, 13.594], [0.85, 0.825, 15.108], [9.829, -0.012, 18.595], [1.462, 8.342, 14.62], [0.434, 2.457, 18.439], [4.993, 5.396, 15.992], [4.022, 6.598, 16.829], [7.374, 7.308, 16.262], [2.483, 0.756, 17.304], [8.551, 5.777, 14.073], [1.419, 9.358, 11.814], [7.813, 7.278, 14.608], [1.321, 6.661, 20.779], [3.14, 7.337, 12.541], [10.708, 1.632, 13.744], [8.645, 7.0, 17.43], [6.426, 8.657, 16.604], [10.199, 7.691, 17.891], [6.026, 8.066, 19.326], [8.464, 3.088, 15.636], [2.272, 4.697, 18.754], [7.727, 3.332, 11.867], [6.543, 5.778, 16.847], [7.642, 4.457, 14.705], [7.304, 0.037, 18.793], [5.671, 9.424, 14.08], [2.282, 8.757, 13.174], [8.453, 1.162, 18.235], [5.129, 3.056, 19.938], [3.536, 5.878, 13.39], [1.107, 3.926, 15.686], [5.468, 2.158, 11.055], [4.615, 3.702, 15.93]]}, "run_times": ["melt and quench of 2 cells with the learned potential PET-MAD, 64 runs (180 atoms): 3,212 to 9,440 s each on 4 vCPUs (AMD EPYC, Intel Xeon).", "r²SCAN relaxation, 128 runs (180 atoms): 86 to 940 s each on 16 vCPUs (AMD EPYC, Intel Xeon).", "HSE06 single point, 4 runs (180 atoms): 495 to 1,134 s each on 16 vCPUs (AMD EPYC)."]}